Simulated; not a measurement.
{"formula": "Sc3Zr3In2", "space_group": "Pmmm", "property": "electric field gradients and quadrupole couplings", "method": {"name": "r²SCAN", "program": "dft", "known_error": "In our tests on 74 crystals, none a known magnet or with a U, 83 quadrupole couplings lay typically 10% from the measured ones, but small ones can be far off, and in four salts with nearly degenerate d orbitals Fe's Mössbauer splittings were mostly 1.6 to 3 times too large."}, "notes": ["The gradients are for atoms at rest. Vzz is the tensor's principal value of largest size. A coupling is the size of eQVzz/h, for the isotope's tabulated quadrupole moment Q (Stone, IAEA, INDC(NDS)-0833, 2021). A site's number counts its element's sites in the structure's order.", "Spin–orbit coupling is left out, which can move the gradients at and beside In. In our tests it moved some heavy elements' by next to nothing, and Bi's in Bi₂Se₃ by over half.", "The remaining notes are on the crystal's structure and ground state.", "r²SCAN can give a metal moments that are too large, or that the real one lacks, and can choose the wrong order."], "caution": "The crystal's structure or ground state is in some doubt; see the notes after the results.", "values": {"sites": {"Sc1": {"Vzz_1e21_V_per_m2": 1.67, "asymmetry": 0.41, "isotope": "45Sc", "quadrupole_coupling_size_MHz": 8.86, "highest_NQR_line_MHz": 1.87}, "Sc2": {"Vzz_1e21_V_per_m2": -1.17, "asymmetry": 0.64, "isotope": "45Sc", "quadrupole_coupling_size_MHz": 6.24, "highest_NQR_line_MHz": 1.28}, "Zr1": {"Vzz_1e21_V_per_m2": 1.77, "asymmetry": 0.24, "isotope": "91Zr", "quadrupole_coupling_size_MHz": 7.53, "highest_NQR_line_MHz": 2.23}, "Zr2": {"Vzz_1e21_V_per_m2": -1.83, "asymmetry": 0.69, "isotope": "91Zr", "quadrupole_coupling_size_MHz": 7.81, "highest_NQR_line_MHz": 2.17}, "Zr3": {"Vzz_1e21_V_per_m2": 2.64, "asymmetry": 0.18, "isotope": "91Zr", "quadrupole_coupling_size_MHz": 11.3, "highest_NQR_line_MHz": 3.35}, "In": {"Vzz_1e21_V_per_m2": 1.52, "asymmetry": 0.52, "isotope": "115In", "quadrupole_coupling_size_MHz": 28.4, "highest_NQR_line_MHz": 4.63}}}, "structure": {"cell": {"a": 4.492, "b": 4.458, "c": 9.064}, "sites": [["Sc", "1a", 0, 0, 0], ["Sc", "2r", 0, 0.5, 0.2537], ["Zr", "1c", 0, 0, 0.5], ["Zr", "1f", 0.5, 0.5, 0], ["Zr", "1h", 0.5, 0.5, 0.5], ["In", "2s", 0.5, 0, 0.2493]], "relaxed_in": "r²SCAN", "starting_structure": "a calculated one from the Alexandria database"}, "ground_state": {"method": "r²SCAN", "program": "dft", "energy_above_hull_meV_per_atom": 44, "magnetic_order": "antiferromagnetic"}, "notes_on_the_results": {"notes": ["By Löwdin's projections, In's p orbital along the axis of Vzz holds 0.96 electrons, and the two across it 0.95 each on average. These counts move charge from anions to cations, so they compare only between sites with like neighbours, and to about 0.03 electron. In our tests an imbalance of under 0.2 electron followed the gradient poorly.", "At Sc1, Sc2, Zr1, Zr2 and Zr3, a coarser mesh of k-points may change the gradient by up to a quarter, or by 0.04 × 10²¹ V/m² where it is small.", "The gradients are those of the magnetic state, whose order, uneven filling of the orbitals or slight distortion can give a site a gradient or an asymmetry that the structure's symmetry forbids. Where it makes a site's atoms differ, the largest is given. Vzz runs from −1.29 to +1.52 at In. An NQR line leaves out the hyperfine field of that order, which would split it.", "The remaining notes are on the crystal's structure and ground state.", "In its magnetic order, a distortion shifts atoms by up to 0.01 Å, which is averaged out in the structure that is given."]}, "run_times": {"this_property": ["r²SCAN single point with electric field gradients, 2 runs (16 atoms, spin-polarised): 4.4 min (256 k-points) and 6.8 min (504 k-points) on 16 vCPUs (AMD EPYC).", "r²SCAN single point (16 atoms, 252 k-points, spin-polarised): 2.7 min on 16 vCPUs (AMD EPYC).", "Together these used 3.7 vCPU-hours."]}}